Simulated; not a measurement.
{"formula": "BiCd(BF4)F6", "space_group": "P2_1/c", "property": "effective masses", "method": {"name": "r²SCAN without spin–orbit coupling or phonons, as the bare bands' conductivity masses, averaged over each edge's carriers at 300 K", "program": "The DFT code and BoltzTraP2 26.3.1", "known_error": "We have no test on bands as narrow as its holes', whose masses depend strongly on the functional, and whose real carriers often hop as small polarons, while in our tests the electrons' masses of 12 semiconductors were 8% off HSE06's."}, "notes": ["A carrier's mass is the harmonic mean over directions.", "The distance to the next band is the least at one k-point, among the states within 0.1 eV of the edge.", "A density-of-states mass gives the effective density of states at 300 K, and can lie under the conductivity mass where a band isn't parabolic.", "Spin–orbit coupling on its heavy atoms can change the masses markedly.", "Values are capped at 50 mₑ. A heavier mass is only rough, and the interpolation's noise can make it far too light.", "Coordinates of k are in the reciprocal axes of the conventional cell.", "The remaining notes are on the crystal's structure and ground state.", "The gap of a halide in r²SCAN is typically 25 to 35% too narrow, by our tests."], "values": {"electron_mass_mₑ": 0.98, "electron_masses_by_direction_mₑ": {"at 5° from the normal to the ab plane": 0.89, "along b": 0.9, "at 5° from a": 1.2}, "electron_density_of_states_mass_mₑ": 0.94, "effective_density_of_conduction_states_at_300_K_per_cm3": 2.3e+19, "conduction_bottom_at": "Γ", "distance_to_the_next_conduction_band_eV": 0.55, "hole_mass_mₑ": 29, "hole_masses_by_direction_mₑ": {"along b": 19, "along c": 21, "normal to the bc plane": "over 50"}, "hole_density_of_states_mass_mₑ": 17, "effective_density_of_valence_states_at_300_K_per_cm3": 1.8e+21, "valence_top_at": "zone-boundary point k = (0.5, 0, 0)", "distance_to_the_next_valence_band_eV": 0.0}, "structure": {"cell": {"a": 8.334, "b": 9.422, "c": 8.983, "beta": 92.9}, "sites": [["Bi", "4e", 0.1661, 0.0652, 0.2692], ["Cd", "4e", 0.3251, 0.0239, 0.7113], ["B", "4e", 0.4383, 0.7277, 0.4962], ["F", "4e", 0.0767, 0.5734, 0.2447], ["F", "4e", 0.1776, 0.0771, 0.0506], ["F", "4e", 0.1595, 0.6434, 0.7669], ["F", "4e", 0.1573, 0.0735, 0.4936], ["F", "4e", 0.179, 0.22, 0.7753], ["F", "4e", 0.3343, 0.6708, 0.0528], ["F", "4e", 0.3502, 0.6387, 0.398], ["F", "4e", 0.4092, 0.0574, 0.3029], ["F", "4e", 0.4409, 0.204, 0.5805], ["F", "4e", 0.4917, 0.1465, 0.8879]], "relaxed_in": "r²SCAN", "starting_structure": "a calculated one from the Materials Project"}, "ground_state": {"method": "r²SCAN", "program": "dft", "energy_above_hull_meV_per_atom": 0, "magnetic_order": "none"}, "notes_on_the_results": {"notes": ["The valence band comes within 0.02 eV of its top at Γ too.", "Holes, whose edge lies at the zone-boundary point k = (0.5, 0, 0): 18.8 mₑ along b, 21.0 along c and 360 normal to the bc plane, with a harmonic mean of 29.0. Their band comes within 0.02 eV of that edge at Γ, where the gap counts as direct. Their density-of-states mass, with all bands and valleys, is 17.1 mₑ. At the edge's own wavevector, the next band lies 0.08 eV lower. Among the states within 0.1 eV of the edge, that vertical distance falls to zero."]}, "run_times": {"this_property": ["r²SCAN single point with band energies, 6 runs (52 atoms, 16 k-points): from 10 s (bands at 1 k-point) to 2.3 min (bands at 320 k-points) on 16 vCPUs, summing to 7.1 min.", "BoltzTraP2, band interpolation and Boltzmann transport (52 atoms, 27 bands, 286 irreducible k-points): 7 s on 4 vCPUs (AMD EPYC).", "Together these used 1.9 vCPU-hours."]}}